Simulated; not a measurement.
{"formula": "Ga4GeSb2Se", "space_group": "I-42m", "property": "effective masses", "method": {"name": "r²SCAN+rVV10 without spin–orbit coupling or phonons, as the bare bands' conductivity masses, averaged over each edge's carriers at 300 K", "program": "The DFT code and BoltzTraP2 26.3.1", "known_error": "In our tests against HSE06 with spin–orbit coupling, r²SCAN's mean masses were 8% off for the electrons of 12 semiconductors and 13% off for the holes of nine, which were mostly too light."}, "notes": ["A carrier's mass is the harmonic mean over directions.", "The distance to the next band is the least at one k-point, among the states within 0.1 eV of the edge.", "Spin–orbit coupling on its heavy atoms can change the masses markedly.", "Spin–orbit coupling splits a degenerate valence top, and can make the holes' density-of-states mass lighter.", "The remaining notes are on the crystal's structure and ground state.", "The ground state's two gaps alone don't show whether spin–orbit coupling has inverted the bands.", "With spin–orbit coupling a gap in r²SCAN+rVV10 is usually too narrow, unless the bands are inverted, so it needn't be nearer the real one than the gap without."], "caution": "The crystal's structure or ground state is in some doubt; see the notes after the results.", "structure": {"cell": {"a": 5.921, "c": 11.855}, "sites": [["Ga", "8i", 0.2395, 0.2395, 0.1182], ["Ge", "2a", 0, 0, 0], ["Sb", "4d", 0, 0.5, 0.25], ["Se", "2b", 0, 0, 0.5]], "relaxed_in": "r²SCAN+rVV10", "starting_structure": "a calculated one from the Alexandria database"}, "values": {"electron_mass_mₑ": 0.087, "electron_masses_by_direction_mₑ": {"in the ab plane": 0.087, "along c": 0.087}, "electron_density_of_states_mass_mₑ": 0.082, "effective_density_of_conduction_states_at_300_K_per_cm3": 5.9e+17, "conduction_bottom_at": "Γ", "distance_to_the_next_conduction_band_eV": 0.99, "hole_mass_mₑ": 0.34, "hole_masses_by_direction_mₑ": {"in the ab plane": 0.32, "along c": 0.39}, "hole_density_of_states_mass_mₑ": 0.99, "effective_density_of_valence_states_at_300_K_per_cm3": 2.5e+19, "valence_top_at": "Γ", "distance_to_the_next_valence_band_eV": 0.0}, "ground_state": {"method": "r²SCAN+rVV10", "program": "dft", "energy_above_hull_meV_per_atom": 27, "magnetic_order": "none"}, "notes_on_the_results": {"notes": ["Two bands meet at the valence top.", "The remaining notes are on the crystal's structure and ground state.", "In r²SCAN+rVV10, a gap as narrow as this crystal's is often half the real one, or less."]}, "run_times": {"this_property": ["r²SCAN+rVV10 single point with band energies (8 atoms, 147 k-points, bands at 30 k-points): 18 s on 4 vCPUs (AMD EPYC).", "r²SCAN+rVV10 single point with band energies, 5 runs (8 atoms, 147 k-points): from 17 s (bands at 126 k-points) to 64 s (bands at 320 k-points) on 16 vCPUs, summing to 2.7 min.", "BoltzTraP2, band interpolation and Boltzmann transport (8 atoms, 4 bands, 627 irreducible k-points): 22 s on 4 vCPUs (AMD EPYC).", "Together these used 46 vCPU-minutes."]}}